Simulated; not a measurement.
{"formula": "C10H8O5", "space_group": "P-1", "property": "band gap", "method": {"name": "HSE06, without phonons or spin–orbit coupling, but for the values that name the coupling", "program": "dft", "known_error": ""}, "notes": ["Coordinates of k are in the reciprocal axes of the conventional cell."], "structure": {"cell": {"a": 3.579, "b": 9.751, "c": 13.231, "alpha": 92.53, "beta": 95.18, "gamma": 104.15}, "sites": [["C", "2i", -0.0054, 0.0989, 0.3301], ["C", "2i", 0.0362, 0.2298, 0.3834], ["C", "2i", 0.0658, 0.9518, 0.1793], ["C", "2i", 0.0783, 0.7634, 0.5171], ["C", "2i", 0.1095, 0.0929, 0.2325], ["C", "2i", 0.1781, 0.7571, 0.4328], ["C", "2i", 0.1948, 0.3544, 0.3373], ["C", "2i", 0.267, 0.2167, 0.1869], ["C", "2i", 0.3098, 0.3474, 0.2396], ["C", "2i", 0.5071, 0.5218, 0.8077], ["H", "2i", 0.0434, 0.372, 0.9397], ["H", "2i", 0.1235, 0.9986, 0.6349], ["H", "2i", 0.1992, 0.8543, 0.0653], ["H", "2i", 0.2449, 0.6478, 0.9769], ["H", "2i", 0.2321, 0.4562, 0.3783], ["H", "2i", 0.2651, 0.7508, 0.3582], ["H", "2i", 0.3539, 0.211, 0.1111], ["H", "2i", 0.369, 0.3188, 0.7864], ["O", "2i", 0.1569, 0.6978, 0.0318], ["O", "2i", 0.1073, 0.1571, 0.785], ["O", "2i", 0.23, 0.955, 0.0948], ["O", "2i", 0.3508, 0.5225, 0.8867], ["O", "2i", 0.5193, 0.4047, 0.7568]], "relaxed_in": "r²SCAN+rVV10", "starting_structure": "a measured one from the Crystallography Open Database"}, "values": {"band_gap_eV": 4.0, "gap_type": "direct", "valence_top_at": "zone-boundary point k = (0, 0.5, 0)", "conduction_bottom_at": "zone-boundary point k = (0, 0.5, 0)", "least_direct_gap_eV": 4.0, "band_gap_with_spin_orbit_eV": 4.0}, "ground_state": {"method": "r²SCAN+rVV10", "program": "dft", "energy_above_hull_meV_per_atom": 240, "band_gap_eV": 3.2, "magnetic_order": "none"}, "notes_on_the_results": {"notes": ["The valence bands are as high at Γ, to within 0.01 eV.", "Spin–orbit coupling doesn't change the gap in r²SCAN on this structure, and so is taken not to change HSE06's.", "The remaining notes are on the crystal's structure and ground state.", "Its volume ends 6% smaller than in the measured structure from which it began. The calculation leaves out thermal and zero-point expansion."]}, "run_times": {"this_property": ["HSE06 single point with band energies (46 atoms, 12 k-points, bands at 4 k-points): 19 s on 16 vCPUs (AMD EPYC).", "r²SCAN single point, 2 runs (46 atoms): 7 s (24 k-points) and 17 s (96 k-points) on 16 vCPUs (AMD EPYC).", "r²SCAN single point with band energies, 2 runs (46 atoms, 24 k-points): 7 s (bands at 14 k-points) and 20 s (bands at 105 k-points) on 16 vCPUs (AMD EPYC).", "r²SCAN+SOC single point with band energies (46 atoms, 24 k-points, with a search for the band edges over many further k-points): 24 s on 16 vCPUs (AMD EPYC).", "Together these used 25 vCPU-minutes.", "Of these, the runs added for a study of the band edges with spin–orbit coupling (methods run: r²SCAN, r²SCAN+SOC) used 20 vCPU-minutes.", "A calculation may also rest on runs that weren't added for it."]}}